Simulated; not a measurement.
{"formula": "SrTeO4", "space_group": "Pbcn", "property": "point defect", "of": {"defect": "interstitial H"}, "method": {"name": "HSE06 supercell at one k-point, with the atoms held where r²SCAN left them after a search in PBEsol, and corrected for its size", "program": "VASP 6.6.1, with our DFT code for the band gap and the permittivities, and pydefect 0.10.1 for the correction", "known_error": "This sort of defect wasn't checked systematically, but donors' levels deeper than 0.1 eV were 0.3 eV from measured ones on average, and anion vacancies' 0.5 eV."}, "notes": ["Charges from +1 to −1 were calculated, in a supercell of 96 atoms whose images lie 11.2 Å apart. There, at one mean-value k-point, away from Γ, VASP relaxed twelve defect structures with PBEsol, and then, with r²SCAN, the best at each charge that the defect held. A relaxation stops, often at its first step in the second functional, once it is predicted to gain under 4 meV more in the first or 8 meV in the second, and that gain is counted. One that runs out of steps may have up to 50 meV left. The size correction (after Kumagai and Oba) uses a static permittivity of 7.2 to 12.7 by axis.", "VASP then ran HSE06 on three of the defect's structures and on the perfect cell, with the atoms held. Those are the states that were stable in r²SCAN or might become so, and the hybrid hasn't tested any other charge. The valence-band top is the perfect cell's highest level, moved by r²SCAN's step from its k-point to the true top, and the gap of 4.3 eV is HSE06's by our DFT code. These values leave out spin–orbit coupling, which hardly changes the ground state's gap.", "Only its likeliest places were calculated, so a lower one may have been missed. Only the nearest neighbours are listed, so longer bonds may be left out.", "The remaining notes are on the crystal's structure and ground state.", "The gap in r²SCAN is typically 20 to 30% too narrow, by our tests."], "caution": "Some of these results are doubtful; see the notes after them.", "values": {"host_band_gap_eV": 4.32, "stable_charges": [1, -1], "transition_levels": [{"charges": "+1/-1", "above_valence_band_eV": 3.22, "below_conduction_band_eV": 1.1}]}, "structure": {"cell": {"a": 5.6, "b": 13.15, "c": 5.03}, "sites": [["Sr", "4c", 0, 0.1664, 0.25], ["Te", "4c", 0, 0.4302, 0.25], ["O", "8d", 0.1874, 0.4577, 0.5724], ["O", "8d", 0.2143, 0.3333, 0.1314]], "relaxed_in": "r²SCAN", "starting_structure": "a measured one from the Crystallography Open Database"}, "ground_state": {"method": "r²SCAN", "program": "our DFT code", "energy_above_hull_meV_per_atom": 0, "magnetic_order": "none"}, "notes_on_the_results": {"notes": ["As the Fermi level rises through the gap, the defect's charge goes from +1 to −1. (+1/−1) lies 3.22 eV above the valence-band top and 1.10 eV below the conduction-band bottom. It takes more than one electron at once (negative U), and there the charge 0 lies 0.28 eV higher.", "Counting from the valence-band top, the study from r²SCAN's energies, in the same gap, has (+1/−1) at 3.22 eV.", "At a charge of +1, it has 1 O at 1.02 Å. At a charge of −1, it has 1 O at 0.98 Å, and one O atom has moved 0.8 Å towards it.", "At a charge of −1, HSE06 leaves a force of 0.7 eV/Å, net of any in the perfect cell, on an atom, so that state might gain up to some tenths of an eV by relaxing.", "HSE06 often makes so wide a gap too narrow, by a few tenths of an eV or, in the widest, by over 2 eV, so levels may lie further from one edge or both than is given, and one just inside the true gap may be missed."]}, "run_times": {"this_property": ["Our DFT code, r²SCAN single point (24 atoms, 24 k-points): 13 s on 4 vCPUs (Intel Xeon 6975P-C).", "Our DFT code, HSE06 single point with band energies (24 atoms, 18 k-points, bands at 1 k-point): 83 s on 16 vCPUs (AMD EPYC).", "Our DFT code, r²SCAN single point with band energies (24 atoms, 64 k-points, bands at 4 k-points): 21 s on 4 vCPUs (AMD EPYC).", "Our DFT code, r²SCAN DFPT Γ-point phonons, permittivity and Born charges with their ground state (24 atoms, 24 k-points, further k-points of its own for the field's response): 5.6 min on 4 vCPUs (Intel Xeon Platinum 8259CL).", "pydefect, finite-size charge corrections, 14 runs: 2 to 4 s each on 4 vCPUs (AMD EPYC), summing to 40 s.", "Its runs, timed or not, include those on the perfect crystal, and the semilocal search for the defect's structures."]}}